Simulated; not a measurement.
{"formula": "PbSe", "space_group": "Fm-3m", "property": "a calculation that gave no result", "of": {"calculation": "a random alloy's supercell", "settings": {"element": "Pb", "by": "Np", "share": 0.5}}, "method": {"name": "a random alloy's supercell, for the crystal as relaxed in r²SCAN+rVV10", "program": "dft"}, "notes": ["The remaining notes are on the crystal's structure and ground state.", "Without spin–orbit coupling, the gap in r²SCAN+rVV10 of a compound of Pb, Bi or Po can be far wider than the real one, as it is in PbTe and Bi₂Te₃.", "With spin–orbit coupling a gap in r²SCAN+rVV10 is usually too narrow, so it needn't be nearer the real one than the gap without."], "structure": {"cell": {"a": 6.14}, "sites": [["Pb", "4a", 0, 0, 0], ["Se", "4b", 0.5, 0.5, 0.5]], "relaxed_in": "r²SCAN+rVV10", "starting_structure": "a measured one from the Crystallography Open Database"}, "ground_state": {"method": "r²SCAN+rVV10", "program": "dft", "energy_above_hull_meV_per_atom": 0, "magnetic_order": "none"}, "notes_on_the_results": {"notes": ["It was stopped before it finished.", "The remaining notes are on the crystal's structure and ground state.", "An estimate puts this formula's other structure higher. It rests on a stored DFT result in the DFT code's r²SCAN+rVV10."]}, "run_times": {"this_calculation": ["The learned potential PET-OMat, first guess at the structure, which DFT may not use (2 atoms): 10 s on 4 vCPUs (AMD EPYC).", "r²SCAN+rVV10 single point, 23 runs (spin-polarised): from 6 s (2 atoms, 6×6×6 k-mesh, light settings) to 5.5 min (4 atoms, 500 k-points, light settings) on 4 vCPUs (Intel Xeon), summing to 17 min.", "r²SCAN+rVV10 single point, 2 runs (8 atoms, 432 k-points, spin-polarised): 37 s (light settings) and 44 s on 16 vCPUs (Intel Xeon).", "r²SCAN+rVV10 relaxation, 3 runs (2 atoms, spin-polarised): from 15 s (9×9×9 k-mesh, 2 steps) to 2.0 min (7×7×7 k-mesh, 8 steps) on 4 vCPUs (Intel Xeon), summing to 3.8 min.", "r²SCAN+rVV10 relaxation, 7 runs (spin-polarised): from 26 s (4 atoms, 392 k-points, 5 steps) to 9.2 min (4 atoms, 2,048 k-points, 5 steps) on 16 vCPUs (Intel Xeon), summing to 16 min.", "r²SCAN+rVV10 single point with band energies (2 atoms, 16×16×16 k-mesh, bands at 417 k-points, spin-polarised): 25 s on 16 vCPUs (AMD EPYC).", "The learned potential PET-OMat, relaxations of the shaken end members, with the choice of their supercell (60 atoms): 33 s on 4 vCPUs (AMD EPYC).", "icet and the learned potential PET-OMat, search for a special quasirandom structure, and its relaxation to start DFT from (60 atoms): 2.2 min on 4 vCPUs (AMD EPYC).", "r²SCAN+rVV10 relaxation, with its SCF unconverged, 2 runs (60 atoms, 36 k-points, spin-polarised): 96 min to 3.1 h each on 32 vCPUs (Intel Xeon).", "r²SCAN+rVV10 relaxation, out of memory (60 atoms, 36 k-points, spin-polarised): 6 s on 32 vCPUs (Intel Xeon).", "Together these used 156 vCPU-hours."]}}